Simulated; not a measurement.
{"fragment": "RuO4", "formula": "RuO4", "face": "RuAl(100)", "about": "Part of a network of reactions for the thermal atomic layer deposition of RuAl on itself. The slab was cut from the crystal at rev-vdW-DF2's lattice (a = 2.993 Å), and is 8.8 Å thick, with its lowest 57% of atoms held and Al outermost. In rev-vdW-DF2 it had the lowest surface energy of 8 endings of 5 low-index faces that aren't polar, each in its smallest cell, at chemical potentials midway between those of the film's equilibria with its two neighbouring solids. In rev-vdW-DF2's tests of this slab with Cl, CO and an adatom, a finer k-mesh than the energies' moved an energy of adsorption by up to 0.02 eV (0.9%), a wider cell (where the site was the same) by 0.02 eV (0.9%), and more held layers by 0.02 eV (1.2%), where the percentages are of those energies' mean size.", "method": "Plane-wave PAW DFT. rev-vdW-DF2 made the structures and vibrations, from starts that learned potentials proposed, and r²SCAN+rVV10, optB88-vdW and RPBE are single points on those structures. optB88-vdW is close kin to rev-vdW-DF2, so their agreement shows little, and RPBE has no dispersion, so it binds large fragments too weakly. A star marks what is adsorbed. Each fragment is alone in its cell on a clean face, where a film that grows is crowded and rough. Energies are electronic, with no zero-point energy unless they say so. The slab is Al48Ru36, with its lowest 48 atoms held, in a cell of 1.07 nm² by 22.5 Å, with a dipole correction. Its k-mesh is 2×2 shifted for structures and 3×3 for energies, which are extrapolated from a Gaussian smearing of 0.2 eV. Each energy had a search for lower electronic states. rev-vdW-DF2's also tested for a magnet, and the other methods have spin only where it found one. Free molecules and solids were relaxed in rev-vdW-DF2 too, in cells and meshes of their own, and each method has one cutoff for them and the slab. Atoms count as bonded within 1.22 times the sum of their covalent radii plus 0.1 Å, and hollows of different stacking aren't told apart. Wavenumbers are with the slab held still, so by the reduced mass the stretch of a bond to one of its atoms is too low, by up to about half where that atom is much the lighter.", "search": "The learned potential PET-MAD relaxed 112 starts, which were made by bringing the free molecule down onto the face, and as that could put its centre on the slab, 72 more that were docked. It then tried 96 changes to the lowest. Another learned potential relaxed 144 more starts. DFT relaxed 2 of the proposed structures.", "known_errors": ["Against 9 binding energies of H, O and small molecules on Ru, Rh and Ir, derived from measurements, the mean absolute error was 0.33 eV (29% of the mean size) in rev-vdW-DF2, 0.49 (43%) in r²SCAN+rVV10, 0.33 (29%) in optB88-vdW and 0.29 (25%) in RPBE. In rev-vdW-DF2, all of them were too strong. RPBE's error is mostly that of NH₃ and two alkanes, which it binds too weakly or not at all. In rev-vdW-DF2, 7 differences between them of over 0.2 eV (0.61 on average) were 25% off, and 100% had the right sign. So rev-vdW-DF2 missed our pass mark (0.2 eV and 25%, with differences under 50% off and 85% right in sign). Trends between faces are barely tested. No measured case had a halogen, a precursor or a large ligand, or was on Mo or a compound.", "In all 26 whole reactions that were checked against tabulated enthalpies (of metal halides, carbonyls and RuO₄), all four methods put the way from the gaseous precursor to the film too far uphill, by a mean 1.6 to 1.9 eV a molecule (47% to 57% of the mean size). Their spread doesn't show this error, and how it's shared among the steps is unknown.", "A random 75 early fragments were searched again, about three times as hard and from another seed. In rev-vdW-DF2 that found a state over 0.1 eV lower (3% of a mean formation energy) in 6 of them, by at most 0.8 eV. The larger ones among them had had about 50 to 65 starts on PET-MAD, where later ones have 112."], "adsorption_energy_eV": {"reaction": "RuO4(g) → RuO4*", "rev-vdW-DF2": -7.87, "r²SCAN+rVV10": -8.28, "optB88-vdW": -8.34, "RPBE": -6.24, "range": "2.10 eV, 27% of their mean size (0.47 eV without RPBE)", "signs": "agree"}, "formation_energy_eV": {"reaction": "Ru(solid) + 4 H2O(g) → RuO4* + 4 H2(g)", "rev-vdW-DF2": -1.47, "r²SCAN+rVV10": -1.1, "optB88-vdW": -2.25, "RPBE": -0.26, "range": "1.99 eV, 157% of their mean size (1.15 eV without RPBE)", "signs": "agree"}, "desorption": {"about": "Whole, by detailed balance with an ideal gas, assuming that every collision sticks with no barrier, on 15 sites a nm². It may react sooner. The adsorbate's atoms vibrate harmonically on a rigid slab, with imaginary modes and those under 50 cm⁻¹ raised to that, which understates the entropy of what is loosely bound.", "°C": [200, 300, 400], "rev-vdW-DF2_zero_point_change_on_adsorbing_eV": 0.01, "free_energy_of_adsorption_at_10_Pa_eV": {"rev-vdW-DF2": [-6.47, -6.18, -5.9], "r²SCAN+rVV10": [-6.88, -6.59, -6.31], "optB88-vdW": [-6.94, -6.65, -6.37], "RPBE": [-4.83, -4.55, -4.26]}, "log10_rate_constant_per_s": {"rev-vdW-DF2": [-65.1, -50.6, -40.4], "r²SCAN+rVV10": [-69.4, -54.2, -43.5], "optB88-vdW": [-70.1, -54.7, -43.9], "RPBE": [-47.7, -36.2, -28.2], "range": [22.4, 18.5, 15.7], "range_without_RPBE": [5.0, 4.1, 3.5]}}, "in_rev-vdW-DF2": {"bonded": "Ru to 2 Al and 2 Ru; O to 2 Al (×4)", "bonds_to_the_slab_Å": {"Ru1–Al(s)": [2.31, 2.31], "Ru1–Ru(s)": [2.94, 2.94], "O2–Al(s)": [1.83, 1.86], "O3–Al(s)": [1.83, 1.86], "O4–Al(s)": [1.83, 1.86], "O5–Al(s)": [1.83, 1.86]}, "own_bonds_Å": {"Ru1–O2": 2.11, "Ru1–O3": 2.11, "Ru1–O4": 2.11, "Ru1–O5": 2.11}, "bader_charge_e": "not given, as its basins were doubtful", "work_function_eV": {"clean": 3.36, "with_it": 4.7}, "d_band_centre_of_the_bonded_atoms_when_clean_eV": -1.24, "largest_move_of_a_slab_atom_Å": 0.77, "wavenumbers_cm-1": "149 160 195 311 321 337 373 443 454 458 470 486 506 512 522", "poses_and_their_eV_above_it_on_the_structures_mesh": [["Ru to 2 Al and 2 Ru; O to 2 Al (×4)", 0.0], ["Ru to 4 Al and 1 Ru; O to 2 Al (×4)", 0.7]], "structure_Å": "Ru1 0.00 0.00 1.36; O2 -2.08 -0.33 1.50; O3 -0.50 2.04 1.50; O4 0.50 -2.04 1.50; O5 2.08 0.32 1.50; Ru(s) 0.70 1.06 -1.29; Ru(s) -0.70 -1.06 -1.29; Al(s) 1.76 -1.17 0.45; Al(s) -1.76 1.17 0.45; Al(s) -2.74 -1.45 0.21; Al(s) 0.28 3.09 0.21; Al(s) -0.28 -3.09 0.21; Al(s) 2.74 1.45 0.21"}, "notes_on_the_results": {"doubts": ["It moves an atom of the slab by 0.77 Å, so it doesn't simply lie on the face as that was cut."]}, "run_times": ["a search for a fragment's poses with the learned potential PET-MAD (89 atoms): 715 s on 16 vCPUs (AMD EPYC).", "relaxations with a learned potential, and not DFT (89 atoms): 21 s on one shared H100.", "rev-vdW-DF2 relaxation of a slab, 3 runs (84 to 89 atoms): 28 to 155 s each on 16 vCPUs (AMD EPYC).", "rev-vdW-DF2 single point on a slab, with a search for lower electronic states, 3 runs (84 to 89 atoms): 15 to 285 s each on 16 vCPUs (AMD EPYC).", "r²SCAN+rVV10 single point on a slab, with a search for lower electronic states, 2 runs (84 to 89 atoms): 132 to 165 s each on 16 vCPUs (AMD EPYC).", "optB88-vdW single point on a slab, with a search for lower electronic states, 2 runs (84 to 89 atoms): 25 to 52 s each on 16 vCPUs (AMD EPYC).", "RPBE single point on a slab, with a search for lower electronic states, 2 runs (84 to 89 atoms): 26 to 32 s each on 16 vCPUs (AMD EPYC).", "rev-vdW-DF2 force constants of an adsorbate by finite differences in the DFT code (89 atoms): 479 s on 16 vCPUs (AMD EPYC)."]}